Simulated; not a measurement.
{"material": "amorphous W₇₀B₁₇Si₁₃", "nominal_atomic_percent": {"B": 17.0, "Si": 13.0, "W": 70.0}, "how_its_cells_were_made": "The learned potential PET-MAD-S 1.6 cooled 6 melts of about 100 atoms (starting temperature 4500 K) at 120 K/ps, with its pressure corrected to DFT's, to 45% of their starting temperature, and then to 300 K in a few ps. VASP, in r²SCAN at one k-point, without spin, then relaxed each glass's atoms and volume at 0 K. So fast a quench leaves more disorder than a real glass has, and the composition may really crystallise or unmix.", "cells": 6, "density": {"method": "The volume that VASP's r²SCAN gave after the learned potential's quench.", "known_error": "Against 31 measured amorphous metals it was 3% high on average, and its root-mean-square error in a change was 9%.", "g_per_cm3": 15.8}, "resistivity": {"method": "Calculated by the Kubo–Greenwood formula, in r²SCAN without spin, by our plane-wave PAW DFT code, at 500 eV on a shifted 3×3×3 mesh. The formula's delta function is broadened to a half-width of 0.1 eV at 1/e of its height. The cells' conductivities are averaged over the axes and then over the cells. The structure is VASP's relaxed one, with no thermal motion, so the temperature enters only by the Fermi function. Spin–orbit coupling, localisation beyond the cell, and a real sample's impurities, voids and surfaces are left out.", "known_error": "It narrowly missed our bar on 93 measured amorphous metals with under 40% of Mn, Fe and Co. It was about 10% low on average, and the root-mean-square error of the logarithm was 26% (32% among films), against 53% for one constant. By a split made afterwards, the 71 that are based on transition metals give 21% against 28%, with 83% of clearly different pairs in the right order, where our bar is 85%. All ten that measure over 300 µΩ cm came out at 0.4 to 0.7 of that. Only one of the 93 held nitrogen, and none was a boride or phosphide of an early transition metal.", "numerical_tests": "In tests on other cells, a 4×4×4 mesh moved seven resistivities by −2 to +7%. In PBEsol, 200 atoms moved three glasses' by about 1%, and raised a better conductor's by 19%. Our own sum on VASP's matrix elements agreed within 3% in three cells, in r²SCAN and PBEsol.", "cautions": ["Some of these results are doubtful; see the notes after them."], "at_300_k_microohm_cm": 165.0, "its_standard_error_over_the_cells": 5.0, "by_cell_microohm_cm": {"1": 172.0, "2": 153.0, "3": 162.0, "4": 159.0, "5": 160.0, "6": 185.0}, "at_other_broadenings_microohm_cm": {"0.05 eV": 172.0, "0.2 eV": 160.0, "0.4 eV": 155.0}, "notes_on_the_results": {"cautions": ["In cell 6, the program found no broadening at which the conductivity is level at 300 K.", "Among the checked alloys that were calculated at 100 to 200 µΩ cm, one constant did as well as this method (22%), so a small difference from another such alloy may not be real."]}}, "thermal_conductivity": {"method": "The electrons' part is from the same Kubo–Greenwood sums, in r²SCAN without spin, by our plane-wave PAW DFT code. The vibrations' part is by the harmonic theory of Allen and Feldman, in r²SCAN without spin, by our plane-wave PAW DFT code. That relaxed the atoms of cells 1 and 2 again, and found the force constants by perturbation theory, at 500 eV and Γ with the levels smeared by 0.2 eV. They were interpolated to 4×4×4 wavevectors, and the theory's delta function was given a standard deviation of 0.52 to 0.55 meV. The structure is frozen at every temperature. Anharmonicity and the long free paths of sound waves are left out.", "known_error": "It failed our check on 17 totals from laboratories, with a root-mean-square error of the logarithm of 44%, against 42% for a guess from one resistivity for all. Without one paper's three Fe–Sn films, whose values are indirect, those are 27 and 39%. By a split made afterwards, the seven non-magnetic ones, all bulk glasses of Zr or Pd, give 9 and 15%, but are too few to judge by. The electrons' part has the resistivity's error. In five non-magnetic glasses the vibrations' part was 0.4 to 0.8 of what the measured total leaves after the Wiedemann–Franz law. Only room temperature was compared.", "cautions": ["Some of these results are doubtful; see the notes after them."], "total_at_300_k_w_per_m_k": 4.91, "electrons_part_at_300_k_w_per_m_k": 4.39, "their_lorenz_number_v2_per_k2": 2.41e-08, "vibrations_part_at_300_k_w_per_m_k": 0.52, "total_by_temperature_w_per_m_k": {"100 K": 1.92, "150 K": 2.71, "200 K": 3.46, "250 K": 4.19, "300 K": 4.91, "400 K": 6.36, "500 K": 7.84, "600 K": 9.35}, "notes_on_the_results": {"cautions": ["In cell 1, some interpolated modes away from Γ are imaginary, and are left out."]}}, "thermopower": {"method": "The same Kubo–Greenwood sums, in r²SCAN without spin, by our plane-wave PAW DFT code.", "known_error": "It isn't converged in the mesh or the broadening, and halving or doubling that flipped its sign in about a third of 270 alloys. In three papers' nine glasses, eight of them based on Ca or Ga, its sign was right, and its root-mean-square error was 4 µV/K, against 6 for guessing zero. It didn't follow their changes with composition.", "at_300_k_microvolt_per_k": -1.2, "its_standard_error_over_the_cells": 3.0, "at_other_broadenings_microvolt_per_k": {"0.05 eV": -4.0, "0.2 eV": -0.9}}, "density_of_states": {"method": "Our sums over the same levels, in r²SCAN without spin, by our plane-wave PAW DFT code, each broadened by exp(−x²/s²) with s = 0.15 eV, and counting both spins.", "known_error": "It wasn't checked against measurements. A measured Sommerfeld coefficient is larger than the bare one, by the electrons' coupling to vibrations and spins.", "at_the_fermi_level_per_ev_and_atom": 0.49, "bare_sommerfeld_coefficient_mj_per_k2_and_mole_of_atoms": 1.2, "by_depth_below_the_fermi_level_per_ev_and_atom": {"0.5 eV": 0.53, "1 eV": 0.6, "1.5 eV": 0.7, "2 eV": 0.81, "2.5 eV": 0.85, "3 eV": 0.9, "3.5 eV": 0.89, "4 eV": 0.8, "4.5 eV": 0.69, "5 eV": 0.57, "5.5 eV": 0.47, "6 eV": 0.4, "6.5 eV": 0.37, "7 eV": 0.32, "7.5 eV": 0.17, "8 eV": 0.1}}, "thermodynamics": {"method": "Our harmonic sums over the modes of cells 1 and 2, in r²SCAN without spin, by our plane-wave PAW DFT code, at constant volume and with no part for electrons or spins.", "known_error": "They weren't checked against measurements. They leave out anharmonicity, expansion, the glass transition and the configurational entropy.", "heat_capacity_j_per_g_k": {"100 K": 0.101, "150 K": 0.128, "200 K": 0.144, "250 K": 0.155, "300 K": 0.162, "400 K": 0.171, "500 K": 0.176, "600 K": 0.179}, "vibrational_entropy_at_300_k_j_per_k_and_mole_of_atoms": 30.0, "zero_point_energy_mev_per_atom": 44.0}, "run_times": ["r²SCAN ground state and Kubo–Greenwood sums in our DFT code, 6 runs (97 to 103 atoms): 147 to 194 s each on 16 vCPUs (AMD EPYC).", "r²SCAN relaxation, perturbation theory and Allen–Feldman sums in our DFT code, 2 runs (97 to 103 atoms): 530 to 644 s each on 16 vCPUs (AMD EPYC)."]}